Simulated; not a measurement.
{"formula": "Y2CoGa", "space_group": "P4/mmm", "property": "magnetocrystalline anisotropy and orbital moments", "method": {"name": "r²SCAN with spin–orbit coupling, in the projected form, by second variation, summed by tetrahedra", "program": "dft", "known_error": "On 20 ferromagnetic metals in our tests, given their measured structures and orders, it had the measured easy direction for 16 and the anisotropy constant within a factor of two for 10, but another order can reverse its sign. r²SCAN has no unique form for spins that can tilt. On 60 random magnets with small cells, in the DFT code but with smearing, older PAW data and coarser k-meshes, the spin–orbit part in its multicollinear form, which we trust less, differed from the projected form's by a median of 21%, and had the other sign for 6. In the projected form, second variation came within 10% of self-consistent runs for 56 of the 58 of those that had both."}, "notes": ["The anisotropy is for 0 K, and includes the dipolar energy. We haven't tested the orbital moments against measurements.", "The remaining notes are on the crystal's structure and ground state.", "r²SCAN puts the magnetic metals Cr, Fe and Co too low in energy beside many of their compounds, so one that has been made can seem unstable, most of all where that element is among its competing phases.", "r²SCAN can give a metal moments that are too large, or that the real one lacks, and can choose the wrong order."], "values": {"anisotropy_constant_MJ_per_m3": -0.11, "anisotropy_energy_meV_per_magnetic_atom": -0.057, "easy_plane_at_right_angles_to": "c", "direction_is_clear_of_the_k_point_error": true, "orbital_moments_μB": {"spins along c": {"Y": -0.005, "Co": 0.059}, "spins along a": {"Y": -0.005, "Co": 0.064}}}, "structure": {"cell": {"a": 3.485, "c": 7.031}, "sites": [["Y", "2g", 0, 0, 0.2355], ["Co", "1c", 0.5, 0.5, 0], ["Ga", "1d", 0.5, 0.5, 0.5]], "relaxed_in": "r²SCAN", "starting_structure": "a calculated one from the Alexandria database"}, "ground_state": {"method": "r²SCAN", "program": "dft", "energy_above_hull_meV_per_atom": 44, "magnetic_order": "antiferromagnetic"}, "notes_on_the_results": {"notes": ["In the calculated order, spins are parallel out to 6.97 Å, and opposed in all of the Co–Co pairs at 7.03 Å and in none at 7.79 Å. The real crystal's pattern can be another.", "Spin–orbit coupling is added to the collinear state by second variation. In r²SCAN the spin moments within atomic spheres are Y ±0.13, Co ±1.60 μB.", "The spins lie in the plane at right angles to c. Along c they cost 0.057 meV per magnetic atom more, so K = −0.107 MJ/m³, to within about 0.005 from the k-points and how they are summed.", "In meV per magnetic atom, the energy along a less that along c is made of −0.050 from spin–orbit coupling in second variation with smearing, +0.002 from removing the smearing and −0.009 from the dipolar fields between the atoms (without a sample's shape). Half the change in each element's spin–orbit energy is Y +0.016, Co −0.055, Ga −0.010. That splits what two elements cause together equally between them, and would add up to the first part if second order were exact.", "Orbital moments are means over a site's atoms, projected on orthogonalised (Löwdin) atomic orbitals, in second variation, and positive where parallel to the atom's spin.", "The dipolar part is summed over the spin density of the run without spin–orbit coupling. It leaves out each atom's field on itself, taking an atom to be all the points that lie nearest to it. With touching spheres as the atoms, it would be −0.007 meV per magnetic atom, in place of −0.009.", "In its projected form, r²SCAN sees the spin density only along the direction that is being tested, so a tilt of the spins away from that direction has no exchange field.", "The finest k-mesh has 2,904 points. The directions' energies are summed on it by tetrahedra, which have no smearing but converge more slowly with the k-mesh. The density, the spin and orbital moments and the elements' shares have a Gaussian smearing of 0.1 eV. The PAW data and the cutoff, of 561 eV, are the defaults of the DFT code."]}, "run_times": {"this_property": ["r²SCAN single point (8 atoms, 363 k-points, spin-polarised): 14 s on 4 vCPUs (Intel Xeon).", "NumPy and SciPy, dipolar sum over the spin density: 2 s on 4 vCPUs (Intel Xeon).", "r²SCAN single point with force-theorem magnetic anisotropy, continued from the converged state (8 atoms, 363 k-points, 2,904-point k-mesh for the non-self-consistent bands, spin-polarised): 3.3 min on 4 vCPUs (Intel Xeon).", "Together these used 14 vCPU-minutes."]}}